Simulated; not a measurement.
{"material": "amorphous La₀.₈Hf₀.₂O₀.₉₇N₀.₄₂ on 4H-SiC", "family": "amorphous insulators on GaN and silicon carbide", "design": {"channel": "4H-SiC", "host": "La", "guest": "Hf", "share": 0.2, "nitrogen": 0.3}, "what": "one cell of amorphous La₀.₈Hf₀.₂O₀.₉₇N₀.₄₂", "formula": "Hf8La32N16O40", "method": "Quenched from the melt with the learned potential PET-MAD, which also gave the vibrations, and relaxed with its cell in r²SCAN (our DFT code). The gap with vibrations is from one snapshot, so its difference from the gap at rest is noisy. A gap is at Γ. It passes over one filled level for every 20 anions, and up to as many empty ones that are spread over fewer than ten atoms. The optical permittivity is from r²SCAN in VASP.", "check_against_measurements": {"summary": "Barriers for holes were compared with 18 photoemission values from three groups, mostly of simple oxides on GaN. A change of insulator within one group's values was 0.63 eV off, against 1.03 eV for predicting no change, but among the metal oxides alone it was hardly better than predicting no change. Barriers for electrons failed the same check (1.6 eV off, no better than no change), and oxynitrides, the interface's own dipole and the other properties are unchecked.", "properties": {"barrier for holes": {"bar": "missed, with an error in a change of 0.63 eV, where 0.5 was allowed and predicting no change gives 1.03", "least_change_taken_as_resolved": "0.65 eV"}}, "failed": {"barrier for electrons": "an error in a change of 1.63 eV, against a bar of 0.50 and 1.60 for predicting no change"}}, "known_limit": "Against 12 measured cases on GaN and SiC, ten of this method's conduction edges were within about 0.8 eV, as often high as low. MgO's was about 3 eV too low, and that of an oxide of Al and Ti 1.5 eV too high. So a change in the barrier for electrons between insulators was no better than predicting none.", "caveats": ["By our own rule, a cell is partly crystallised if its cations' strongest Bragg peak is over half a perfect crystal's. Glassy ones have 0.15 to 0.4 of it, and some lie between.", "The hybrid's gaps of these glasses can miss those of real films by about 2 eV either way. Silica's is 9.9 eV against a measured 8.9 (Afanas'ev and Stesmans, 2000), and MgO's barriers on GaN are 2.3 eV for holes and 0.1 for electrons, against a measured 1.2 and 2.8 (Supardan and colleagues, 2019)."], "quench_ps": 13.8, "partly_crystallised": true, "density_g_cm3": 6.61, "optical_permittivity_zz": 4.948, "gap_ev": {"r2scan": 2.598, "hse06": 3.32, "dielectric_dependent_pbe0": 3.701, "dielectric_dependent_pbe0_with_vibrations": 3.418}, "cations": {"Hf": {"anions_around": 4.875, "median_bond_angstrom": 2.054}, "La": {"anions_around": 6.062, "median_bond_angstrom": 2.491}}, "largest_force_left_ev_angstrom": 0.026, "structure_from_learned_potential": {"lattice_angstrom": [[11.916, 0.0, 0.0], [0.0, 11.916, 0.0], [0.0, 0.0, 11.916]], "sites_fractional": [["La", 0.5012, 0.3566, 0.1817], ["La", 0.929, 0.6038, 0.7653], ["O", 0.3305, 0.3148, 0.2852], ["Hf", 0.2648, 0.4701, 0.3038], ["O", 0.1293, 0.0699, 0.5488], ["N", 0.7269, 0.9037, 0.6914], ["O", 0.7671, 0.6934, 0.9457], ["La", 0.6692, 0.602, 0.1273], ["O", 0.8653, 0.1942, 0.1979], ["La", 0.6158, 0.109, 0.4086], ["N", 0.5394, 0.9857, 0.2558], ["O", 0.6208, 0.2635, 0.7447], ["La", 0.0394, 0.2668, 0.149], ["La", 0.7704, 0.3499, 0.9578], ["O", 0.3723, 0.5961, 0.3209], ["N", 0.5525, 0.4203, 0.5801], ["O", 0.045, 0.7077, 0.0534], ["N", 0.5407, 0.0082, 0.5625], ["O", 0.0888, 0.1337, 0.2978], ["La", 0.189, 0.2369, 0.4465], ["Hf", 0.0009, 0.4552, 0.4694], ["O", 0.9723, 0.8574, 0.507], ["La", 0.9343, 0.1422, 0.5705], ["O", 0.3027, 0.6754, 0.041], ["La", 0.2271, 0.4509, 0.6572], ["O", 0.8311, 0.4873, 0.4712], ["La", 0.1891, 0.7135, 0.196], ["O", 0.634, 0.7432, 0.4008], ["N", 0.5363, 0.7408, 0.6123], ["La", 0.8388, 0.6971, 0.4265], ["Hf", 0.6647, 0.8636, 0.2636], ["La", 0.1628, 0.7049, 0.899], ["La", 0.1391, 0.9706, 0.7594], ["La", 0.6416, 0.7618, 0.8111], ["N", 0.7372, 0.9464, 0.4078], ["O", 0.9644, 0.9785, 0.9579], ["O", 0.8105, 0.7077, 0.2238], ["La", 0.3195, 0.2046, 0.9083], ["O", 0.9472, 0.0119, 0.7254], ["N", 0.0355, 0.3145, 0.569], ["O", 0.7379, 0.1317, 0.9245], ["La", 0.6143, 0.0641, 0.7683], ["La", 0.9686, 0.5559, 0.185], ["La", 0.8777, 0.822, 0.0506], ["N", 0.438, 0.7021, 0.8439], ["O", 0.8376, 0.4373, 0.7999], ["N", 0.231, 0.8939, 0.9194], ["La", 0.0313, 0.3247, 0.7951], ["O", 0.0147, 0.6222, 0.3802], ["O", 0.6251, 0.2288, 0.2393], ["O", 0.1849, 0.4488, 0.4482], ["O", 0.4617, 0.189, 0.0612], ["O", 0.2986, 0.621, 0.6133], ["La", 0.1387, 0.9572, 0.3805], ["La", 0.3547, 0.1023, 0.2129], ["La", 0.7803, 0.3498, 0.3015], ["N", 0.7669, 0.9463, 0.1551], ["N", 0.3652, 0.3838, 0.8026], ["O", 0.8246, 0.7012, 0.6339], ["O", 0.0428, 0.5568, 0.6054], ["O", 0.0259, 0.8988, 0.2179], ["Hf", 0.8982, 0.8592, 0.6606], ["La", 0.353, 0.0523, 0.5938], ["La", 0.7395, 0.3653, 0.6262], ["La", 0.5301, 0.5711, 0.4591], ["La", 0.1328, 0.9838, 0.0655], ["O", 0.4275, 0.139, 0.7578], ["N", 0.9512, 0.2492, 0.9555], ["O", 0.5711, 0.9283, 0.9119], ["O", 0.119, 0.5153, 0.8205], ["N", 0.8166, 0.4491, 0.1216], ["N", 0.2958, 0.9068, 0.1815], ["O", 0.3169, 0.055, 0.4002], ["O", 0.3362, 0.2641, 0.5793], ["O", 0.1521, 0.1673, 0.8125], ["La", 0.412, 0.8424, 0.0084], ["Hf", 0.3888, 0.7409, 0.6855], ["Hf", 0.4674, 0.3122, 0.6853], ["La", 0.8885, 0.0282, 0.2842], ["N", 0.0303, 0.7824, 0.7451], ["O", 0.9833, 0.3845, 0.3125], ["O", 0.773, 0.2223, 0.4757], ["O", 0.5559, 0.467, 0.0269], ["N", 0.163, 0.5043, 0.1785], ["O", 0.2109, 0.1625, 0.0777], ["La", 0.4006, 0.5321, 0.9342], ["Hf", 0.8946, 0.1093, 0.8766], ["O", 0.8716, 0.214, 0.734], ["Hf", 0.6377, 0.8706, 0.5467], ["La", 0.1285, 0.7182, 0.5432], ["La", 0.4139, 0.8278, 0.3216], ["La", 0.6374, 0.0823, 0.0906], ["O", 0.5479, 0.7603, 0.1718], ["O", 0.6127, 0.4807, 0.2881], ["O", 0.2283, 0.7854, 0.3874], ["O", 0.2803, 0.8677, 0.6448]]}, "structure_after_r2scan": {"lattice_angstrom": [[12.207, 0.392, 0.006], [0.392, 11.954, -0.201], [0.006, -0.201, 11.613]], "sites_fractional": [["La", 0.5057, 0.3739, 0.1753], ["La", 0.9351, 0.5916, 0.8084], ["O", 0.3778, 0.2828, 0.3068], ["Hf", 0.2841, 0.422, 0.3474], ["O", 0.9893, 0.0625, 0.4336], ["N", 0.7333, 0.9303, 0.6746], ["O", 0.7856, 0.6903, 0.9481], ["La", 0.7045, 0.5967, 0.1253], ["O", 0.8753, 0.2021, 0.1831], ["La", 0.5755, 0.1439, 0.3992], ["N", 0.5055, 0.9957, 0.2479], ["O", 0.626, 0.2988, 0.7669], ["La", 0.0343, 0.2585, 0.1167], ["La", 0.771, 0.3375, 0.9517], ["O", 0.3845, 0.5454, 0.3459], ["N", 0.5637, 0.467, 0.6066], ["O", 0.0811, 0.6862, 0.0665], ["N", 0.5217, 0.0348, 0.5608], ["O", 0.1176, 0.1231, 0.2416], ["La", 0.0981, 0.2133, 0.4245], ["Hf", 0.989, 0.4536, 0.483], ["O", 0.9644, 0.8249, 0.5203], ["La", 0.8458, 0.0932, 0.5614], ["O", 0.3523, 0.6512, 0.0279], ["La", 0.229, 0.4516, 0.6759], ["O", 0.8249, 0.502, 0.4689], ["La", 0.2642, 0.6649, 0.208], ["O", 0.6542, 0.7585, 0.3939], ["N", 0.4949, 0.7777, 0.5596], ["La", 0.8418, 0.6984, 0.4216], ["Hf", 0.6331, 0.8743, 0.2564], ["La", 0.1902, 0.6804, 0.9], ["La", 0.1472, 0.9604, 0.7736], ["La", 0.666, 0.796, 0.8259], ["N", 0.7075, 0.9797, 0.4054], ["O", 0.9591, 0.9522, 0.952], ["O", 0.8525, 0.682, 0.2233], ["La", 0.3133, 0.2452, 0.9109], ["O", 0.9606, 0.0043, 0.7196], ["N", 0.9711, 0.3008, 0.5583], ["O", 0.7357, 0.1339, 0.9394], ["La", 0.6147, 0.0976, 0.7692], ["La", 0.007, 0.541, 0.1931], ["La", 0.8939, 0.8092, 0.0686], ["N", 0.4855, 0.7411, 0.8314], ["O", 0.8492, 0.427, 0.7974], ["N", 0.2424, 0.8621, 0.9131], ["La", 0.0174, 0.2921, 0.7604], ["O", 0.0187, 0.6067, 0.3948], ["O", 0.6347, 0.2386, 0.2214], ["O", 0.1705, 0.4159, 0.4725], ["O", 0.4412, 0.2116, 0.0644], ["O", 0.2837, 0.6475, 0.6816], ["La", 0.1187, 0.9282, 0.3536], ["La", 0.3243, 0.1144, 0.2084], ["La", 0.789, 0.3523, 0.2947], ["N", 0.7424, 0.9323, 0.148], ["N", 0.3773, 0.4221, 0.8116], ["O", 0.8219, 0.7064, 0.694], ["O", 0.0364, 0.5411, 0.627], ["O", 0.9947, 0.9101, 0.2101], ["Hf", 0.9102, 0.8435, 0.6802], ["La", 0.3383, 0.1151, 0.6116], ["La", 0.747, 0.3767, 0.6271], ["La", 0.5473, 0.5881, 0.4556], ["La", 0.1339, 0.9637, 0.0661], ["O", 0.438, 0.1824, 0.7703], ["N", 0.9636, 0.2093, 0.9323], ["O", 0.5679, 0.9634, 0.9148], ["O", 0.1105, 0.452, 0.833], ["N", 0.855, 0.443, 0.1112], ["N", 0.2703, 0.8915, 0.1931], ["O", 0.2689, 0.0529, 0.4221], ["O", 0.3634, 0.306, 0.5785], ["O", 0.1929, 0.1715, 0.7473], ["La", 0.4208, 0.8435, 0.0214], ["Hf", 0.3889, 0.7734, 0.6907], ["Hf", 0.4816, 0.349, 0.692], ["La", 0.8531, 0.0415, 0.2694], ["N", 0.0475, 0.7678, 0.7517], ["O", 0.9958, 0.3675, 0.3203], ["O", 0.73, 0.2357, 0.4696], ["O", 0.6032, 0.4563, 0.0202], ["N", 0.2067, 0.4706, 0.2075], ["O", 0.2154, 0.1394, 0.034], ["La", 0.4802, 0.5556, 0.8978], ["Hf", 0.8836, 0.0844, 0.8714], ["O", 0.8233, 0.1862, 0.734], ["Hf", 0.6294, 0.8994, 0.5383], ["La", 0.1244, 0.6965, 0.554], ["La", 0.384, 0.8851, 0.4076], ["La", 0.6091, 0.0827, 0.0759], ["O", 0.5644, 0.7559, 0.1481], ["O", 0.6318, 0.4875, 0.2784], ["O", 0.2334, 0.7674, 0.4057], ["O", 0.2892, 0.9084, 0.6421]]}, "run_times": ["r²SCAN and HSE06 on the channel's crystal in our DFT code (8 atoms): 8 s on 16 vCPUs (Intel Xeon).", "melt, quench and vibrations of the glass with PET-MAD, 6 runs (96 atoms): 1,266 to 2,135 s each on 4 vCPUs (AMD EPYC).", "r²SCAN relaxation of the glass in our DFT code, 6 runs (96 atoms): 408 to 1,377 s each on 16 vCPUs (Intel Xeon).", "levels of the glass in our DFT code, once with HSE06 and twice with dielectric-dependent PBE0, 6 runs (96 atoms): 496 to 1,705 s each on 16 vCPUs (Intel Xeon).", "melt and quench of the insulator on the channel with PET-MAD, 10 runs (262 atoms): 794 to 2,759 s each on 16 vCPUs (AMD EPYC, Intel Xeon).", "r²SCAN relaxation of the stack in our DFT code, 10 runs (358 atoms): 247 to 1,007 s each on 16 vCPUs (Intel Xeon)."]}